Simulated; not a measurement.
{"formula": "Sr4PtAsO", "space_group": "I4mm", "property": "orbital make-up of the electronic states", "method": {"name": "r²SCAN+rVV10, with Löwdin's projections of the states", "program": "our DFT code", "known_error": "In our tests on 61 crystals, our DFT code and VASP agreed within 0.05 eV on a centre and 1 point on a share nine times in ten, but another choice of orbitals often changes a share by 10 to 60% of itself, and typically moves a centre by 0.1 eV, or by 0.3 for an early metal's d and 0.7 for a metal's p."}, "notes": ["Our DFT code projects the states on free atoms' orbitals, made orthogonal by Löwdin's method, and our own script averages over energy, so counts and shares are approximate.", "A shell's centre is the mean energy of the middle 80% of its filled states, over all its element's atoms, and its marks are the means around their 10% and 90% points. Its count includes its share of the bonds, so a formally empty shell has one too.", "What a shell has below the lowest energy that is counted, as in the 2s bands of N, O and F, is left out, so its count can be short.", "Energies are from the Fermi level, and states are counted down to −12 eV, or −17 for As 4s. A shell may have gaps between its marks, so its centre is a mean and needn't be a level. Weight in a distant band can pull a mark far out, and the centre too.", "Densities of states are of both spins, and are converged to about 5%, except beside narrow peaks and in dips. Those at the Fermi level are averaged over about 0.1 eV, so beside a steep edge they take in its tail.", "The rest of the states lies in shells that aren't named, such as most elements' outer s, or in no orbital, as between the atoms. Most metals' empty p shells aren't projected on, so their neighbours' counts and shares take in part of that weight.", "The empty d shell of Sr is projected on for the shares, and not for the counts.", "The d shell of Sr is wide enough to take in part of the neighbours' states, so its weight at the Fermi level can be too high.", "These states are calculated without spin–orbit coupling, which would split Pt 5d."], "values": {"filled_shells": {"Pt 5d": {"electrons_per_atom": 9.6, "centre_eV": -2.74, "lower_mark_eV": -3.0, "upper_mark_eV": -2.4}, "As 4s": {"electrons_per_atom": 1.8, "centre_eV": -10.27, "lower_mark_eV": -10.4, "upper_mark_eV": -10.1}, "As 4p": {"electrons_per_atom": 4.9, "centre_eV": -2.16, "lower_mark_eV": -3.0, "upper_mark_eV": -1.8}, "O 2p": {"electrons_per_atom": 5.4, "centre_eV": -4.16, "lower_mark_eV": -4.7, "upper_mark_eV": -3.3}}, "states_at_the_fermi_level_per_eV_per_atom": 0.34, "mean_states_per_eV_per_atom_in_ranges_from_the_fermi_level": {"−1.5 to 0 eV": 0.096, "−0.3 to 0 eV": 0.26, "0 to 0.3 eV": 0.36, "0 to 1.5 eV": 0.47}, "shares_at_the_fermi_level_percent": {"Sr 4d": 58, "As 4p": 5, "Pt 5d": 3, "O 2p": 1, "As 4s": 1, "the rest": 33}, "states_at_the_fermi_level_per_eV_per_atom_of_its_element": {"Sr 4d": 0.34, "Pt 5d": 0.065, "As 4s": 0.015, "As 4p": 0.12, "O 2p": 0.027}}, "structure": {"cell": {"a": 4.839, "c": 15.873}, "sites": [["Sr", "2a", 0, 0, 0], ["Sr", "2a", 0, 0, 0.3495], ["Sr", "4b", 0, 0.5, 0.1768], ["Pt", "2a", 0, 0, 0.811], ["As", "2a", 0, 0, 0.5424], ["O", "2a", 0, 0, 0.1681]], "relaxed_in": "r²SCAN+rVV10", "starting_structure": "a calculated one from the Alexandria database"}, "ground_state": {"method": "r²SCAN+rVV10", "program": "our DFT code", "energy_above_hull_meV_per_atom": 83, "magnetic_order": "none"}, "notes_on_the_results": {"notes": ["Within 1.5 eV of the Fermi level the density of states, per eV and atom and averaged over about 0.1 eV, is highest (0.98) at +1.10 eV. It stays above half of that from +0.83 to +1.33 eV. Unaveraged, it is under 0.002, as in a gap or a very light band, from about −1.52 to −0.72 eV."]}, "run_times": {"this_property": ["Our DFT code, r²SCAN+rVV10 single point with density of states, 2 runs (7 atoms, 8×8×8 k-mesh, 14×14×14 k-mesh for the density of states): 21 to 33 s each on 16 vCPUs (AMD EPYC).", "Of these, the runs added for the analysis of the shells (methods run: r²SCAN+rVV10) used 8.8 vCPU-minutes.", "Of these, the runs added for the analysis of the Fermi level (methods run: r²SCAN+rVV10) used 5.6 vCPU-minutes.", "A calculation may also rest on runs that weren't added for it."]}}